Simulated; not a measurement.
{"formula": "C6H11Cl3O2", "space_group": "P2_1", "property": "relaxed structure and formation energy", "method": {"name": "r²SCAN+rVV10", "program": "dft", "known_error": "On molecular and organic crystals with hydrogen in our tests, none with a Hubbard U, it put 14 formation energies 0.1 eV per atom below their measured enthalpies, and made volumes 5% too small, on average."}, "notes": ["The hull is built from a list of measured and predicted phases of these elements, in the same method. Most of those were relaxed by a learned potential and then loosely by DFT, which in a few left the potential's cell as it was.", "The formation energy leaves out zero-point energy, which matters with so much hydrogen.", "The cohesive energy is relative to free atoms, and not to free molecules.", "An organic compound can lie far above the hull and still keep, since its bonds change only over high barriers.", "The groups are judged by their atoms' distances, and leave out bonds to metals.", "A label such as C1 counts that element's sites, in the structure's order.", "The formation energy is relative to graphite, H₂ molecules, O₂ molecules and Cl₂ molecules.", "In a crystal of molecules, the gap in r²SCAN+rVV10 was typically 35 to 45% narrower than by G₀W₀ in our tests."], "structure": {"cell": {"a": 7.838, "b": 5.932, "c": 9.532, "beta": 96.85}, "sites": [["C", "2a", 0.0432, 0, 0.1983], ["C", "2a", 0.0637, 0.626, 0.704], ["C", "2a", 0.1702, 0.8349, 0.2762], ["C", "2a", 0.189, 0.8002, 0.7776], ["C", "2a", 0.2964, 0.9094, 0.6728], ["C", "2a", 0.4285, 0.7586, 0.6175], ["H", "2a", 0.0412, 0.7261, 0.4324], ["H", "2a", 0.0848, 0.3779, 0.3726], ["H", "2a", 0.0409, 0.4126, 0.8831], ["H", "2a", 0.1163, 0.9302, 0.8252], ["H", "2a", 0.1375, 0.4972, 0.655], ["H", "2a", 0.2074, 0.9771, 0.5865], ["H", "2a", 0.2397, 0.749, 0.1997], ["H", "2a", 0.2627, 0.9262, 0.3504], ["H", "2a", 0.3645, 0.6135, 0.5637], ["H", "2a", 0.4786, 0.1987, 0.2966], ["H", "2a", 0.496, 0.8485, 0.5412], ["O", "2a", 0.0443, 0.2333, 0.4074], ["O", "2a", 0.083, 0.6668, 0.3466], ["Cl", "2a", 0.1687, 0.1958, 0.1077], ["Cl", "2a", 0.3243, 0.6735, 0.9216], ["Cl", "2a", 0.3987, 0.1587, 0.7535]], "relaxed_in": "r²SCAN+rVV10", "before_relaxation": {"source": "a measured one from the Crystallography Open Database", "space_group": "P2_1", "cell": {"a": 8.021, "b": 6.043, "c": 9.798, "beta": 95.62}, "sites": [["C", "2a", 0.0349, 0, 0.1981], ["C", "2a", 0.0752, 0.6233, 0.7072], ["C", "2a", 0.1589, 0.8409, 0.2755], ["C", "2a", 0.1969, 0.793, 0.7796], ["C", "2a", 0.3047, 0.901, 0.6789], ["C", "2a", 0.4351, 0.7503, 0.6235], ["H", "2a", 0.0118, 0.7373, 0.4042], ["H", "2a", 0.0374, 0.3784, 0.3779], ["H", "2a", 0.045, 0.4071, 0.8763], ["H", "2a", 0.1235, 0.9208, 0.8223], ["H", "2a", 0.1489, 0.5016, 0.6592], ["H", "2a", 0.2223, 0.9593, 0.5926], ["H", "2a", 0.236, 0.7648, 0.2042], ["H", "2a", 0.24, 0.9322, 0.3499], ["H", "2a", 0.3772, 0.5954, 0.5905], ["H", "2a", 0.4648, 0.2192, 0.2969], ["H", "2a", 0.4853, 0.8295, 0.5375], ["O", "2a", 0.0288, 0.2343, 0.3994], ["O", "2a", 0.074, 0.6742, 0.3432], ["Cl", "2a", 0.1562, 0.1914, 0.1092], ["Cl", "2a", 0.3231, 0.6638, 0.9173], ["Cl", "2a", 0.4083, 0.1384, 0.7597]]}}, "values": {"formation_energy_eV_per_atom": -0.396, "energy_above_hull_meV_per_atom": 160, "cohesive_energy_eV_per_atom": 4.1, "band_gap_eV": 5.96, "gap_is_direct": false, "least_direct_gap_eV": 5.98, "density_g_per_cm3": 1.67, "volume_Å3_per_atom": 10.0, "magnetic_order": "none", "covalent_groups_of_non_metals_per_formula_unit": {"C6H11Cl3O2": 1}, "dimensions_of_bonding": 0, "is_polar": true, "nearest_neighbours_Å": {"H–O": 0.98, "C–H": 1.09, "C–Cl": 1.8}, "neighbours": {"C1, C4 and C5": "1 H at 1.09 Å, 2 C at 1.51 to 1.54 Å (C–C–C 111 to 116°) and 1 Cl at 1.80 to 1.81 Å", "C2": "1 H at 1.10 Å, 1 O at 1.43 Å and 2 C at 1.52 and 1.54 Å", "C3": "2 H at 1.09 Å (109° apart), 1 O at 1.42 Å and 1 C at 1.52 Å (O–C–C 111°)", "C6": "3 H at 1.09 Å and 1 C at 1.51 Å", "H1 and H2": "1 O at 0.98 to 0.99 Å, facing 1 O at 1.73 to 1.74 Å (O–H···O 156 to 160°)", "H3, H4, H5, H6, H7, H8, H9, H10 and H11": "1 C at 1.09 to 1.10 Å", "O1 and O2": "1 H at 0.98 to 0.99 Å and 1 C at 1.42 to 1.43 Å", "Cl1, Cl2 and Cl3": "1 C at 1.80 to 1.81 Å"}, "lowest_mixture_of_other_formulas": [{"formula": "(H3O)Cl", "space_group": "R3m", "share_of_atoms": 0.455, "formation_energy_eV_per_atom": -0.969, "structure_is_from": "the Materials Project"}, {"formula": "CH4", "space_group": "I-43m", "share_of_atoms": 0.227, "formation_energy_eV_per_atom": -0.258, "structure_is_from": "the Materials Project"}, {"formula": "C", "share_of_atoms": 0.227}, {"formula": "HCl", "space_group": "Cmc2_1", "share_of_atoms": 0.091, "formation_energy_eV_per_atom": -0.632, "structure_is_from": "the Materials Project"}], "energy_above_that_mixture_meV_per_atom": 160}, "measured": ["Measured at 293 K: a = 8.021 Å, b = 6.043 Å, c = 9.798 Å and β = 95.62° (Nilewski et al., Journal of the American Chemical Society, 2009; COD 4105253). The relaxed volume is 6.9% smaller. In the measured cell, the relaxed fractional coordinates put every atom but H within 0.15 Å of its measured place, and every H within 0.39 Å. A measured place of H is often rough, above all where it was found with X-rays, which hardly see H and put it too near the atom that it is bonded to.", "Measured: volume 10.74 Å³/atom (293 K, diffraction)."], "notes_on_the_results": {"notes": ["DFT reaches this structure both by itself and after a learned potential has taken the relaxation's first steps. No distortion of lower symmetry was looked for, except any that an order of spins or orbitals brings, so the crystal may be unstable against one.", "Its volume ends 7% smaller than in the measured structure from which it began. The calculation leaves out thermal and zero-point expansion.", "The strongest bonds, judged by their lengths, form separate C₆H₁₁O₂Cl₃ groups, and the shortest contact between those is H–O at 1.73 Å. Between atoms other than H it is O–O at 2.66 Å.", "Another structure of this formula, in space group P2_1/c, lies 6 meV per atom below the crystal. That structure has a formation energy of −0.403 eV per atom and 9.8 Å³ per atom, and is listed with 88 atoms in its primitive cell. It is made of separate C₆H₁₁O₂Cl₃ molecules with the same bonds as the crystal's. On its own mesh of k-points, that structure's gap is 5.8 eV in r²SCAN+rVV10. The Materials Project or the COD lists a sample in that space group.", "The relaxed crystal is itself among the listed phases, and the Materials Project or the COD lists a sample in its space group.", "No moments survive from a start with parallel spins.", "The band gap is indirect, from the zone-boundary point k = (0.5, 0, 0) to a point near k = (0.27, 0, 0.43). The least direct gap lies at the zone-boundary point k = (0.5, 0, 0). Here k is in the reciprocal axes of the conventional cell."]}, "run_times": {"relaxation_and_ground_state": ["The learned potential PET-MAD, first guess at the structure, which DFT may not use (44 atoms): 26 s on 4 vCPUs (AMD EPYC).", "r²SCAN+rVV10 single point, 2 runs (44 atoms, 24 k-points, spin-polarised): 33 to 43 s each on 16 vCPUs (Intel Xeon).", "r²SCAN+rVV10 relaxation, 3 runs (44 atoms): from 40 s (96 k-points, 2 steps) to 5.3 min (24 k-points, 13 steps) on 16 vCPUs (Intel Xeon), summing to 7.2 min.", "r²SCAN+rVV10 single point with band energies, 3 runs (44 atoms, 24 k-points): from 13 s (bands at 10 k-points) to 50 s (bands at 39 k-points) on 16 vCPUs (Intel Xeon), summing to 87 s.", "Together these used 2.7 vCPU-hours."]}}